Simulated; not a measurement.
{"formula": "ZrTiNi2Sn2", "space_group": "Pm", "property": "band gap under pressure", "method": {"name": "r²SCAN, from cells of slightly less and more volume with the shape and atoms relaxed, at 0 K", "program": "dft", "known_error": "In our tests of r²SCAN on nine mostly stiff crystals without moments, the gap's dE/d ln V was on average 1.0 eV from the measured one and its dE/dP 7 meV per GPa, though a soft crystal's error per GPa can be many times that."}, "notes": ["The slopes leave out spin–orbit coupling, which can change them.", "The remaining notes are on the crystal's structure and ground state.", "In an intermetallic compound, boride, carbide or silicide of a transition metal, the gap in r²SCAN can be too wide as well as too narrow."], "caution": "Some of these results are doubtful; see the notes after them.", "structure": {"cell": {"a": 8.508, "b": 4.253, "c": 12.756, "beta": 109.45}, "sites": [["Zr", "1a", 0, 0, 0], ["Zr", "1a", 0.25, 0, 0.5004], ["Zr", "1a", 0.5008, 0, 0.0019], ["Zr", "1b", 0.1253, 0.5, 0.7502], ["Ti", "1a", 0.7484, 0, 0.4987], ["Ti", "1b", 0.3758, 0.5, 0.2516], ["Ti", "1b", 0.6238, 0.5, 0.7486], ["Ti", "1b", 0.8745, 0.5, 0.2502], ["Ni", "1a", 0.1868, 0, 0.8753], ["Ni", "1a", 0.4401, 0, 0.3734], ["Ni", "1a", 0.6869, 0, 0.8717], ["Ni", "1a", 0.9326, 0, 0.3735], ["Ni", "1b", 0.0639, 0.5, 0.1308], ["Ni", "1b", 0.3183, 0.5, 0.626], ["Ni", "1b", 0.5668, 0.5, 0.1313], ["Ni", "1b", 0.8066, 0.5, 0.6217], ["Sn", "1a", 0.1254, 0, 0.2518], ["Sn", "1a", 0.3811, 0, 0.7505], ["Sn", "1a", 0.6267, 0, 0.2537], ["Sn", "1a", 0.8661, 0, 0.7447], ["Sn", "1b", 0.2527, 0.5, 0.0057], ["Sn", "1b", 0.5043, 0.5, 0.4978], ["Sn", "1b", 0.7501, 0.5, 0.0002], ["Sn", "1b", 0.9915, 0.5, 0.4966]], "relaxed_in": "r²SCAN", "starting_structure": "a calculated one from the Open Quantum Materials Database"}, "values": {"gap_slope_with_pressure_meV_per_GPa": 4.3, "gap_slope_with_log_volume_eV": -0.57, "least_direct_gap_slope_with_log_volume_eV": -0.57, "hydrostatic_bulk_modulus_GPa": 134}, "ground_state": {"method": "r²SCAN", "program": "dft", "energy_above_hull_meV_per_atom": 14, "band_gap_eV": 0.56, "band_gap_with_spin_orbit_eV": 0.56, "magnetic_order": "none"}, "notes_on_the_results": {"notes": ["With 2% less and more volume (steps of 0.02 in ln V), and the shape and atoms relaxed, the pressure changes by +2.79 and −2.55 GPa, which is a bulk modulus of 134 GPa. Each 1% of volume changes a by 0.33%, b by 0.33% and c by 0.34%, and the angles too.", "The r²SCAN gap changes by +11 meV when squeezed and by −12 meV when stretched, so dE/d ln V is −0.57 eV and dE/dP is 4.3 meV per GPa.", "The gap stays direct, so the least direct gap has nearly the same slope.", "A slope of under 1 eV in the volume is within the method's error, so even its sign is unsure."]}, "run_times": {"this_property": ["r²SCAN relaxation in a fixed cell, 7 runs (24 atoms, 100 k-points): from 30 s (1 step) to 3.0 min (4 steps) on 16 vCPUs, summing to 11 min.", "r²SCAN single point with band energies, 3 runs (24 atoms, 60 k-points, bands at 30 k-points): 29 to 45 s each on 16 vCPUs (Intel Xeon), summing to 2.0 min.", "Together these used 3.4 vCPU-hours."]}}